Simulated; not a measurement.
{"property": "binding energies and charge levels of a defect pair", "host": "wurtzite ZnO", "formula": "ZnO", "space_group": "P6_3mc", "defect": "Cl on a site of O next to a vacancy of Zn", "symbol": "Cl_O–v_Zn", "method": "The defects' values and the gaps are calculated by DFT, and not measured. The main ones are the hybrid HSE06's, with PBE0's and r²SCAN's beside them where those were obtained. The program is the DFT code, a plane-wave PAW code, at 420 eV, with one mean-value k-point in each supercell. In every functional the cell is held at r²SCAN's lattice, and the host's sites and the distances between them are r²SCAN's. At each charge r²SCAN relaxed many starts in the small cell (sites, bonds made or broken, spins and random moves), and the best of those in the main cell. HSE06 then relaxed the best few at the charges that might be stable, with further starts where a carrier might settle on one atom. PBE0, whose gap is wider, relaxed HSE06's lowest states again. Charged cells have Kumagai and Oba's correction (Phys. Rev. B 89, 195205), by our own code, with the static permittivity. Band edges are the perfect crystal's in the same functional, a hybrid's from a coarse mesh plus r²SCAN's change to a fine one, and they aren't shifted to the measured gap. As a check of the size, r²SCAN's lowest structures were relaxed again in the large cell. There is no spin–orbit coupling, dispersion term or vibrational energy. Each run's spin is collinear and fixed. Open shells with no net spin were tried only on dangling bonds in a covalent crystal, or where some moments had turned over by themselves. Holes on separate anions were mostly tried only with parallel spins, so their net spin is undecided.", "known_error": "Against 60 measured levels of pairs, most of them in Si and none a deep one in an oxide, this method's HSE06 missed by 0.09 eV on average and by at most 0.42, so close levels or spins may be in the wrong order, and 14 of the 60 came out metastable or at or beyond a band's edge. Against 18 measured binding energies HSE06 missed by 0.21 eV on average and by at most 0.74, nearly always binding too strongly. Other functionals' values weren't checked against measurements. Levels in wide-gap oxides and nitrides are probably less sure, since they move with the share of exact exchange. The large cell moved about 95% of r²SCAN's levels and bindings by 0.09 eV or less, though it tends to move a layered host's further. Searching 61 defects again, with three times the random moves, found a lower state in HSE06 for 5 of them, by 0.2 to 0.5 eV, and at 7 of 183 stable charges.", "definitions": "The two parts are nearest neighbours of their kinds of site, and an interstitial lies beside its partner or on an atom beside it. A binding energy is the separate parts' energy less the pair's, so it's positive where they attract. At a fixed charge the parts share it in the cheapest way that their counted states allow, which may leave a hole (h⁺) or an electron (e⁻) to the crystal. At a given Fermi level each has its own stable charge, and electrons come and go at that level. A neutral defect is the lowest of its neutral state and its charged ones with their carriers given to the crystal, at the band's edge or self-trapped. Each charge has the lowest sites, shape and spin that were found for it, so a level may join states on unlike sites. Levels are thermodynamic. Stable charges, structures and unlabelled values are HSE06's. A level at or just beyond an edge is of a localised state, and may lie inside the real gap, above all where HSE06's is too narrow. Another functional's values are for the same charges, from its own valence band, and may lie outside its own gap. They're left out where no such state was obtained in it, or its lowest isn't counted. A state isn't counted if a carrier has over 30% of its weight spread on the far half of the atoms, so shallow, hydrogen-like levels are missing, and such a donor or acceptor shows as charged across the gap. Nor is one in which the host breaks down at an extreme charge, by joining its anions with more holes than the parts bring or by further atoms leaving their sites, though most that have a milder charge's shape do count, as do most pairs with v_O at +2. Such states weren't searched in full. A state's energy is its cell's less the perfect cell's, with its electrons exchanged at the valence band's top and no reservoir for its atoms. Its nearest atoms are in Å from its middle. An atom's moment is the spin in its share of the cell, which can be a neighbour's dangling bond's. A small v is a vacancy.", "notes_with_values_in_HSE06_unless_they_name_another_method": [], "band_gap_eV": {"HSE06": 2.53, "PBE0": 3.21, "r2SCAN": 1.24}, "binding_energies": {"at_fixed_charge": [{"reaction": "Cl_O(+1) + v_Zn(0) → Cl_O–v_Zn(+1)", "binding_eV": {"HSE06": 1.3, "PBE0": 1.3, "r2SCAN": 1.24, "r2SCAN_in_the_large_cell": 1.23}}, {"reaction": "Cl_O(+1) + v_Zn(-1) → Cl_O–v_Zn(0)", "binding_eV": {"HSE06": 1.63, "PBE0": 1.63, "r2SCAN": 1.57, "r2SCAN_in_the_large_cell": 1.53}}, {"reaction": "Cl_O(+1) + v_Zn(-2) → Cl_O–v_Zn(-1)", "binding_eV": {"HSE06": 1.95, "PBE0": 1.95, "r2SCAN": 1.87, "r2SCAN_in_the_large_cell": 1.87}}], "by_fermi_level_in_HSE06": [{"fermi_level": "the valence band's top", "reaction": "Cl_O(+1) + v_Zn(+1) + e⁻ → Cl_O–v_Zn(+1)", "binding_eV": {"HSE06": 0.96}}, {"fermi_level": "mid-gap", "reaction": "Cl_O(+1) + v_Zn(-2) → Cl_O–v_Zn(-1)", "binding_eV": {"HSE06": 1.95}}, {"fermi_level": "the conduction band's bottom", "reaction": "Cl_O(+1) + v_Zn(-2) → Cl_O–v_Zn(-1)", "binding_eV": {"HSE06": 1.95}}], "between_neutral_defects_in_HSE06": {"binding_eV": {"HSE06": 3.42}, "with_their_carriers_in_the_crystal": ["Cl_O(+1)"]}, "further_apart_in_r2SCAN": {"charge": -1, "about": "Some pairings beyond nearest neighbours, on the nearest pair's kinds of site, each relaxed once at its spin, with no search. A negative energy means that it's bound more strongly.", "pairings": [{"sites_apart_Å": 3.23, "energy_above_the_nearest_pair_eV": {"r2SCAN": 1.13}}, {"sites_apart_Å": 3.79, "energy_above_the_nearest_pair_eV": {"r2SCAN": 1.15}}, {"sites_apart_Å": 3.79, "energy_above_the_nearest_pair_eV": {"r2SCAN": 1.18}}, {"sites_apart_Å": 4.57, "energy_above_the_nearest_pair_eV": {"r2SCAN": 1.14}}, {"sites_apart_Å": 4.57, "energy_above_the_nearest_pair_eV": {"r2SCAN": 1.15}}]}}, "stable_charges_in_HSE06": [1, 0, -1], "charge_transition_levels": [{"transition": "(+1/0)", "above_valence_band_eV": {"HSE06": 0.41, "PBE0": 0.78, "r2SCAN": -0.13, "r2SCAN_in_the_large_cell": -0.1}, "below_conduction_band_in_HSE06_eV": 2.12}, {"transition": "(0/-1)", "above_valence_band_eV": {"HSE06": 0.77, "PBE0": 1.15, "r2SCAN": 0.27, "r2SCAN_in_the_large_cell": 0.24}, "below_conduction_band_in_HSE06_eV": 1.76}], "parts_alone": {"Cl_O": {"stable_charges_in_HSE06": [1], "charge_transition_levels": []}, "v_Zn": {"stable_charges_in_HSE06": [1, 0, -1, -2], "charge_transition_levels": [{"transition": "(+1/0)", "above_valence_band_eV": {"HSE06": 0.34, "PBE0": 0.71, "r2SCAN": -0.18}, "below_conduction_band_in_HSE06_eV": 2.19}, {"transition": "(0/-1)", "above_valence_band_eV": {"HSE06": 0.74, "PBE0": 1.11, "r2SCAN": 0.19, "r2SCAN_in_the_large_cell": 0.2}, "below_conduction_band_in_HSE06_eV": 1.79}, {"transition": "(-1/-2)", "above_valence_band_eV": {"HSE06": 1.09, "PBE0": 1.47, "r2SCAN": 0.57, "r2SCAN_in_the_large_cell": 0.58}, "below_conduction_band_in_HSE06_eV": 1.44}]}}, "states": [{"method": "HSE06", "charge": 2, "stable_for_fermi_levels_eV": null, "net_spin_μB": 1, "structure": "One Cl lies 0.53 Å from a 4-fold site of O, with 3 Zn at 2.42 to 2.45 Å and 3 O at 3.04 to 3.06 Å. A 4-fold site of Zn is empty, 1.44 Å from the Cl. Its largest moments, in μB, are 0.86 on O, -0.86 on O and 0.86 on O. With opposed moments it may be a broken-symmetry stand-in, in which case the true spin state and the gaps to other spins may differ.", "energy_eV": {"HSE06": 2808.772}, "of_which_Kumagai_Oba_correction_eV": 0.578}, {"method": "HSE06", "charge": 1, "stable_for_fermi_levels_eV": [0.01, 0.41], "net_spin_μB": 2, "structure": "One Cl lies 0.43 Å from a 4-fold site of O, with 3 Zn at 2.37 to 2.39 Å. A 4-fold site of Zn is empty, 1.55 Å from the Cl. Its largest moments, in μB, are 0.86 on O and 0.86 on O.", "energy_eV": {"HSE06": 2808.78}, "of_which_Kumagai_Oba_correction_eV": 0.114, "nearest_atoms": ["Cl -0.63 0.36 -0.28", "O 0.64 -0.37 2.43", "O 2.46 0.70 -0.46", "O 0.62 -2.49 -0.47", "Zn -0.98 0.57 -2.61", "Zn -0.97 2.63 0.38", "Zn -2.76 -0.48 0.37"], "next_state_found": {"method": "HSE06", "higher_by_eV": {"HSE06": 0.87}, "net_spin_μB": 0, "structure": "One Cl lies 0.37 Å from a 4-fold site of O, with 3 Zn at 2.34 to 2.37 Å. A 4-fold site of Zn is empty, 1.60 Å from the Cl."}}, {"method": "HSE06", "charge": 0, "stable_for_fermi_levels_eV": [0.41, 0.77], "net_spin_μB": 1, "structure": "One Cl lies 0.38 Å from a 4-fold site of O, with 3 Zn at 2.34 to 2.37 Å. A 4-fold site of Zn is empty, 1.59 Å from the Cl. Its largest moments, in μB, are 0.86 on O.", "energy_eV": {"HSE06": 2809.19}, "of_which_Kumagai_Oba_correction_eV": 0, "nearest_atoms": ["Cl -0.64 0.39 -0.27", "O 0.65 -2.42 -0.44", "O 0.64 -0.38 2.50", "O 2.48 0.68 -0.46", "Zn -0.97 2.62 0.37", "Zn -0.96 0.52 -2.61", "Zn -2.74 -0.51 0.35"], "next_state_found": {"method": "HSE06", "higher_by_eV": {"HSE06": 0.06}, "net_spin_μB": 1, "structure": "One Cl lies 0.38 Å from a 4-fold site of O, with 3 Zn at 2.33 to 2.36 Å. A 4-fold site of Zn is empty, 1.60 Å from the Cl. Its largest moments, in μB, are 0.86 on O."}}, {"method": "HSE06", "charge": -1, "stable_for_fermi_levels_eV": [0.77, 2.53], "net_spin_μB": 0, "structure": "One Cl lies 0.36 Å from a 4-fold site of O, with 3 Zn at 2.34 to 2.36 Å. A 4-fold site of Zn is empty, 1.61 Å from the Cl.", "energy_eV": {"HSE06": 2809.964}, "of_which_Kumagai_Oba_correction_eV": 0.24, "nearest_atoms": ["Cl -0.66 0.39 -0.26", "O 2.45 0.66 -0.43", "O 0.66 -2.47 -0.45", "O 0.64 -0.38 2.58", "Zn -2.73 -0.51 0.34", "Zn -0.94 2.63 0.36", "Zn -0.91 0.53 -2.60"], "next_state_found": {"method": "HSE06", "higher_by_eV": {"HSE06": 0.07}, "net_spin_μB": 0, "structure": "One Cl lies 0.35 Å from a 4-fold site of O, with 3 Zn at 2.33 to 2.34 Å. A 4-fold site of Zn is empty, 1.63 Å from the Cl."}}], "search": {"charges_tried": [-3, -2, -1, 0, 1, 2, 3], "r2SCAN_relaxations_in_the_small_cell": 309, "r2SCAN_relaxations_in_the_main_cell": 18, "HSE06_relaxations": 20}, "host_crystal": {"lattice": "relaxed in r²SCAN", "primitive_cell_Å": ["3.2351 0.0000 0.0000", "-1.6176 2.8017 0.0000", "0.0000 0.0000 5.2112"], "atoms_Å": ["Zn 0.0000 1.8678 5.2096", "Zn 1.6176 0.9339 2.6040", "O 0.0000 1.8678 1.9767", "O 1.6176 0.9339 4.5823"], "static_permittivity_in_r2SCAN_xx_yy_zz": [8.8, 8.8, 9.7], "supercells": {"small": {"atoms": 72, "nearest_image_Å": 10}, "main": {"atoms": 140, "nearest_image_Å": 12.4, "matrix": [[2, 4, -1], [1, -3, -1], [-4, -3, -1]], "k_point": [0.23, -0.23, 0.25]}, "large": {"atoms": 280, "nearest_image_Å": 16}}}, "run_times": ["search of many r²SCAN relaxations, four at a time, in the small cell, 12 runs (71 to 72 atoms): 287 to 1,429 s each on 16 vCPUs (AMD EPYC).", "r²SCAN relaxation, in the main cell, 26 runs: 40 to 318 s each on 8 vCPUs (AMD EPYC, Intel Xeon).", "HSE06 band edges, in the primitive cell (4 atoms): 8 s on 32 vCPUs (AMD EPYC).", "r²SCAN band edges, in the primitive cell, 2 runs (4 atoms): 5 to 10 s each on 32 vCPUs (AMD EPYC).", "HSE06 relaxation, in the main cell, 21 runs: 5 to 22 s each on one H100.", "r²SCAN relaxation, in the large cell: 57 s on 32 vCPUs (AMD EPYC).", "r²SCAN relaxation, in the large cell, 4 runs: 6 to 11 s each on one H100.", "PBE0 relaxation, in the main cell, 5 runs: 5 to 10 s each on one H100.", "PBE0 band edges, in the primitive cell (4 atoms): 7 s on 32 vCPUs (AMD EPYC)."]}